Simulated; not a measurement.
{"formula": "BaNbVO6", "space_group": "P3", "property": "surface energy and band edges", "of": {"face": "(0 1 -1 1)", "terminations": ["O, with O at 0.13 Å and Nb at 0.72 Å beneath it as cut", "2 O, with V at 0.65 Å beneath it as cut"]}, "method": {"name": "r²SCAN on a slab", "program": "dft"}, "notes": ["The cut breaks 5.3 Ba–O (2.68 to 2.72 Å), 2.6 Nb–O (2.13 Å) and 2.6 V–O (2.07 Å) bonds per nm², for the two new faces together.", "The slab's two sides differ, so its energy and stress are their means, and any pair of numbers is in the order of the terminations.", "The slab is bare and stoichiometric. A learned potential (PET-OMat) chose its cut.", "The remaining notes are on the crystal's structure and ground state.", "In our tests on thirteen oxides of pentavalent V, the gap in r²SCAN was from 13% narrower than the measured one to 30% wider, and more often wider."], "caution": "Some of these results are doubtful; see the notes after them.", "structure": {"cell": {"a": 5.203, "c": 5.691}, "sites": [["Ba", "1a", 0, 0, 0], ["Nb", "1b", "1/3", "2/3", 0.4543], ["V", "1c", "2/3", "1/3", 0.5493], ["O", "3d", 0.3961, 0.0156, 0.3083], ["O", "3d", 0.4084, 0.397, 0.6957]], "relaxed_in": "r²SCAN", "starting_structure": "a calculated one from the Alexandria database", "slab": {"atoms": 45, "thickness_A": 17.7, "surface_cell": {"a": 5.2, "b": 7.71, "gamma": 109.7}}}, "values": {"mean_surface_energy_J_per_m2": null, "ionisation_energy_eV": null, "electron_affinity_eV": null}, "ground_state": {"method": "r²SCAN", "program": "dft", "energy_above_hull_meV_per_atom": 58, "magnetic_order": "none"}, "notes_on_the_results": {"notes": ["As cut, the slab has an electric field inside, from a polar cut or from charge that passes between its sides, and it wasn't relaxed. Another termination of this face needn't have one. Such a field tilts a slab's levels, and makes its energy depend on its thickness. So its figures are unreliable, and none is given as a value."], "on_the_method": {"known_error": "None applies, since it gives no value."}}, "run_times": {"this_property": ["The learned potential PET-OMat, first guess at the structure, which DFT may not use (9 atoms): 10 s on 4 vCPUs (AMD EPYC).", "The learned potential PET-OMat, screening and relaxations of candidate slabs, 5 runs (at most 128 atoms): from 88 s (1 face) to 6.8 min (13 faces) on 16 vCPUs, summing to 15 min.", "r²SCAN single point, 10 runs (cell with vacuum): from 12 s (36 atoms, 12 k-points) to 49 s (90 atoms, 8 k-points) on 16 vCPUs, summing to 4.4 min.", "r²SCAN single point, 5 runs: from 16 s (9 atoms, 84 k-points) to 33 s (18 atoms, 48 k-points) on 4 vCPUs (Intel Xeon), summing to 2.1 min.", "r²SCAN relaxation in a fixed cell, 4 runs (cell with vacuum): from 22 s (54 atoms, 6 k-points, 9 steps) to 77 s (90 atoms, 8 k-points, 10 steps) on 16 vCPUs, summing to 2.8 min.", "r²SCAN single point with band energies, 2 runs (bands at 22 k-points, cell with vacuum): 39 s (54 atoms, 12 k-points) and 1.7 min (90 atoms, 8 k-points) on 16 vCPUs (AMD EPYC).", "r²SCAN single point with band energies (9 atoms, 4×4×4 k-mesh, bands at 1 k-point): 8 s on 4 vCPUs (Intel Xeon).", "HSE06 single point with band energies (9 atoms, 4×4×4 k-mesh, bands at 4 k-points): 17 s on 16 vCPUs (AMD EPYC).", "HSE06 single point (54 atoms, 6 k-points, cell with vacuum): 6.4 min on 16 vCPUs (Intel Xeon).", "Together these used 8.5 vCPU-hours.", "These runs were for 5 cuts of its faces together."]}}